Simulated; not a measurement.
{"formula": "LiPa2O5", "space_group": "C2/c", "property": "relaxed structure and formation energy", "method": {"name": "r²SCAN", "program": "dft", "known_error": "On compounds of Pa to Cm in our tests, with or without rVV10, it missed over 50 measured formation enthalpies by 0.07 to 0.08 eV per atom and 147 volumes by 2.2% on average. Its competing phases and elements may have used any of our builds. Put on one zero, their energies agreed within 0.13 meV per atom in nine of ten, but about one magnetic run in fifty ended in another state."}, "notes": ["A learned potential took the relaxation's first steps, and DFT finished it. No distortion of lower symmetry was looked for, except any that an order of spins or orbitals brings, so the crystal may be unstable against one.", "The values with spin–orbit coupling rest on a further run, with no atom moved and the spins started along c. All the others leave it out. With Pa to Cm we haven't tested the coupling's effect on the formation energy against measurement, and it can differ much between functionals and between programs.", "The hull is built from a list of measured and predicted phases of these elements, in the same method. Most of those were relaxed by a learned potential and then loosely by DFT, which in a few left the potential's cell as it was.", "In our tests the cohesive energies of Th to Cm missed by up to 1 eV per atom.", "A label such as O1 counts that element's sites, in the structure's order.", "The formation energy is relative to bcc Li, tetragonal Pa and O₂ molecules.", "Our list of phases has no other structure of this formula, so none was compared.", "Few compounds of Pa have been made, so a missing competing phase is likelier than usual.", "A partly filled 5f shell has several states in r²SCAN, and a calculation can end in one that is up to 0.1 eV per atom above the lowest, with another gap and another ranking of the magnetic orders.", "The moments on protactinium are the spins alone, without the orbital moment, which opposes the spin and is usually as large or larger. The real moments on protactinium, and their order, may be quite different, or they may vanish.", "Protactinium has no stable isotope, so this crystal is radioactive.", "r²SCAN can give a metal moments that are too large, or that the real one lacks, and can choose the wrong order."], "caution": "Some of these results are doubtful; see the notes after them.", "values": {"formation_energy_eV_per_atom": -3.516, "energy_above_hull_meV_per_atom": 55, "cohesive_energy_eV_per_atom": 7.08, "band_gap_eV": 0.0, "states_at_fermi_level_per_eV_per_atom": 0.26, "unenhanced_sommerfeld_coefficient_mJ_per_K2_per_mol_of_atoms": 0.61, "density_g_per_cm3": 9.56, "volume_Å3_per_atom": 11.92, "magnetic_order": "ferromagnetic", "kind_of_order_is_decided_in_this_method": false, "net_moment_μB_per_formula_unit": 1.0, "formation_energy_with_spin_orbit_eV_per_atom": -3.534, "band_gap_with_spin_orbit_eV": 0.0, "states_at_fermi_level_with_spin_orbit_per_eV_per_atom": 0.5, "dimensions_of_bonding": 3, "is_polar": false, "nearest_neighbours_Å": {"Li–O": 1.99, "Pa–O": 2.2}, "neighbours": {"Li": "6 O (2 at 1.99, 2 at 2.14 and 2 at 2.20 Å) [LiO₆ octahedron, uneven bonds, angles 84 to 96°]", "Pa": "8 O at 2.20 to 2.58 Å [1 more O at 3.40 Å]", "O1": "4 Pa (2 at 2.34 and 2 at 2.40 Å)", "O2": "1 Li at 2.14 Å and 3 Pa (1 at 2.20, 1 at 2.23 and 1 at 2.58 Å)", "O3": "2 Li at 1.99 and 2.20 Å and 3 Pa (1 at 2.23, 1 at 2.40 and 1 at 2.54 Å)"}, "shortest_distances_of_other_pairs_Å": {"Li–Pa": 2.94, "Pa–Pa": 3.62, "Li–Li": 3.94}, "lowest_mixture_of_other_formulas": [{"formula": "LiPaO3", "space_group": "Cmcm", "share_of_atoms": 0.625, "formation_energy_eV_per_atom": -3.414, "structure_is_from": "our own calculations"}, {"formula": "PaO2", "space_group": "Fm-3m", "share_of_atoms": 0.375, "formation_energy_eV_per_atom": -3.833, "structure_is_from": "the Materials Project"}], "energy_above_that_mixture_meV_per_atom": 55}, "structure": {"cell": {"a": 12.393, "b": 5.297, "c": 5.842, "beta": 95.97}, "sites": [["Li", "4c", 0.25, 0.25, 0], ["Pa", "8f", 0.108, 0.235, 0.5635], ["O", "4e", 0, 0.062, 0.25], ["O", "8f", 0.0883, 0.385, 0.914], ["O", "8f", 0.2197, 0.0705, 0.3264]], "relaxed_in": "r²SCAN", "before_relaxation": {"source": "a calculated one from the Alexandria database", "space_group": "C2/c", "cell": {"a": 12.425, "b": 5.362, "c": 5.846, "beta": 95.4}, "sites": [["Li", "4c", 0.25, 0.25, 0], ["Pa", "8f", 0.1072, 0.2363, 0.5625], ["O", "4e", 0, 0.0601, 0.25], ["O", "8f", 0.0887, 0.3867, 0.9124], ["O", "8f", 0.2198, 0.0728, 0.3279]]}}, "notes_on_the_results": {"notes": ["The states at the Fermi level are averaged over about 0.1 eV. Its bands overlap so little that this average may be what gives it most of them, so they and the Sommerfeld coefficient are only rough.", "Through its 6 O, Li shares faces with 2 Pa, edges with 4 Pa, and corners with 4 Li (Li–O–Li 140°) and 4 Pa. Through its 8 O, Pa shares faces with 1 Li and 1 Pa, edges with 2 Li and 5 Pa, and corners with 2 Li and 5 Pa.", "The magnetic order is undecided, since the lowest states are too close to rank with confidence.", "It has no gap, as the valence and conduction bands overlap, by at least 0.06 eV. r²SCAN puts the filled 5f levels of protactinium too high and the empty ones too low, which can close a gap, and then makes its magnetic order unreliable. Such salts are usually insulators, so the real crystal may well have a gap.", "With spin–orbit coupling it has no gap, as the valence and conduction bands, of both spins together, overlap by at least 0.03 eV. Without it there is none, as they overlap by at least 0.06 eV. The two overlaps come from different k-points, so a change in them needn't all be the coupling's."]}, "run_times": {"relaxation_and_ground_state": ["The learned potential PET-MAD, first guess at the structure, which DFT may not use (16 atoms): 15 s on 4 vCPUs (AMD EPYC).", "r²SCAN single point, 2 runs (16 atoms): 15 s (100 k-points, light settings) and 25 s (50 k-points, spin-polarised) on 4 vCPUs (Intel Xeon).", "r²SCAN single point, 18 runs (spin-polarised): from 9 s (16 atoms, 120 k-points, light settings) to 1.9 min (32 atoms, 240 k-points) on 16 vCPUs (Intel Xeon), summing to 9.8 min.", "r²SCAN relaxation, 3 runs (spin-polarised): from 38 s (16 atoms, 200 k-points, 7 steps) to 54 s (32 atoms, 60 k-points, 5 steps) on 16 vCPUs (Intel Xeon), summing to 2.3 min.", "r²SCAN single point with band energies, 3 runs (16 atoms, 480 k-points, spin-polarised): from 37 s (bands at 27 k-points) to 44 s (bands at 341 k-points) on 16 vCPUs (Intel Xeon), summing to 2.0 min.", "r²SCAN single point with density of states (16 atoms, 100 k-points, 800-point k-mesh for the density of states, spin-polarised): 25 s on 16 vCPUs (Intel Xeon).", "r²SCAN+SOC single point with density of states (16 atoms, 100 k-points, 800-point k-mesh for the density of states): 85 s on 16 vCPUs (Intel Xeon).", "r²SCAN+SOC single point with band energies (16 atoms, 100 k-points, bands at 19 k-points): 41 s on 16 vCPUs (Intel Xeon).", "Together these used 4.5 vCPU-hours."]}}